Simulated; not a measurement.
{"material": "Im-3m Cr(100) on Pa-3 ZnSe₂(100)", "family": "metals on semiconductors and insulators", "design": {"substrate": "ZnSe2", "film": "Cr", "fit": 1}, "method": "One abrupt interface between two stoichiometric slabs in vacuum, at 0 K, with the film strained to the substrate. Indices are on the axes of each space group's standard setting. Each crystal was relaxed beforehand in r²SCAN+rVV10 in VASP. The learned potential PET-MAD ranked its faces and endings, and with D3 chose the arrangement, and but for magnetic metals and some other magnets set the film's thinning and inner displacements and each slab's far face, which DFT holds as they are. r²SCAN+rVV10 in our DFT code (PAW, 480 eV, dipole correction) relaxed up to 6 Å on each side of the interface, and the same atoms of each slab alone, for up to three pairs of endings. The values are those of the pair with the highest work of separation less the cost of its two cuts, which is the potential's less what the bare slabs gain in DFT. Band edges are those of the unstrained bulk crystals in HSE06, plus any spin–orbit shift from r²SCAN in VASP, lined up by the atoms' potentials in each slab's middle, and followed to the interface along any field there.", "check_against_measurements": {"summary": "The barriers were compared with published measurements on 249 pairs, whatever face was measured and with a pair's two barriers related by its measured gap, and were 0.45 eV off for electrons and 0.53 for holes (root mean square), with the largest misses on wide gaps. Their differences between two substrates under one metal beat predicting none, though for electrons only narrowly without the gaps of over 5 eV, but those between two metals on one substrate didn't: they were 0.44 eV off against 0.38, though 70% of those measured at 0.2 eV or more had the right sign. The works were compared with those of 62 pairs, mostly from liquid drops on ceramics or glass and then raised by 28% (the median by which the solid metals' calculated surface energies exceed their liquids' measured surface tensions), and were 0.76 J/m² too high on average, most of all on nitrides, SiC and diamond, and their differences were worse than predicting none (1.04 against 0.54 J/m²). The dipole is unchecked. Where two metals' barriers were calculated to differ by 0.65 eV or more, the measured difference was typically a third of that, so a ranking of metals is the calculation's, and may not hold in real contacts. The 25 electron barriers that were calculated at 0.6 eV or less, with 1.5 eV or more for holes, were 0.5 eV too low on average. About a fifth of the library was added after this comparison: most of its magnets, ordered alloys and semimetals, every crystal of over 24 atoms, and those with Pr, Nd or a noble gas. Eleven electron barriers with those metals, seven of them Cr's, were then 0.77 eV off, or 0.43 without Cr on BN, which was 2.2 eV too low. Three more were stopped unfinished.", "properties": {"electron barrier": {"bar": "missed, with an error in a change of substrate of 0.63 eV, against a bar of 0.40 and 1.31 for predicting no change", "least_change_taken_as_resolved": "0.65 eV"}, "hole barrier": {"bar": "missed, with an error in a change of substrate of 0.80 eV, against a bar of 0.40 and 1.71 for predicting no change", "least_change_taken_as_resolved": "0.8 eV"}}, "failed": {"a barrier's change between two metals on one substrate": "an error of 0.44 eV, against a bar of 0.40 and 0.38 for predicting no change", "work of separation": "an error in a change of 1.04 J/m², against a bar of 0.45 and 0.54 for predicting no change"}}, "known_limit": "Against measurements of liquid metals on crystals with a gap, this method's works of separation did worse than predicting no change. They are those of ideal, clean faces, and can be many times the measured ones, above all on diamond, SiC and nitrides.", "warnings": ["r²SCAN makes chromium's moments several times too large, and its real order is a spin-density wave, so these values needn't be real chromium's.", "Chromium's calculated lattice constant is 2.3% over the measured one, so the strains aren't real chromium's.", "Nothing tests how far the two crystals would react in time, or whether this interface could be grown. Other faces, endings or oxygen contents can give very different values."], "caution": "Some of these results are doubtful; see the notes after them.", "substrate": {"formula": "ZnSe2", "space_group": "Pa-3", "lattice_lengths_A": [6.28, 6.28, 6.28], "face": "(100)", "cells_in_the_ending": 1, "outer_planes_before_relaxing": "Se₂, Zn₂ at 0.7 Å, Se₂ at 1.4 Å", "on_the_relaxed_bare_face": "each element's outermost atom lies at a depth of 0.0 Å for Se and 1.0 Å for Zn", "hse06_gap_eV": 1.65, "r2scan_rvv10_gap_without_spin_orbit_coupling_eV": 1.12, "spin_orbit_coupling_included": true, "bare_ionisation_energy_eV": 5.35, "bare_electron_affinity_eV": 3.7}, "film": {"formula": "Cr", "space_group": "Im-3m", "lattice_lengths_A": [2.951, 2.951, 2.951], "face": "(100)", "cells_in_the_ending": 1, "outer_planes_before_relaxing": "Cr, Cr at 1.5 Å, Cr at 3.0 Å", "space_group_note": "The group is that without the spins. The cell was relaxed in a magnetic order of lower symmetry.", "note": "The lattice lengths are the unstrained crystal's, and the bare levels the strained film's.", "bare_work_function_eV": 3.82}, "fit": "5 cells of Cr(100) on 1 of ZnSe₂(100), with [02-1] along [010], in 39.4 Å² and 88 atoms; the film is strained by −4.8% and −4.8% in the plane and +5.3% along its normal", "values": {"electron_barrier_eV": 0.83, "hole_barrier_eV": 0.83, "work_of_separation_J_per_m2": 2.74, "shortest_distance_across_A": 2.37, "interface_dipole_eV": -0.71}, "standard_errors": {}, "definitions": {"electron_barrier_eV": "The substrate's conduction edge less the Fermi level.", "hole_barrier_eV": "The Fermi level less the substrate's valence edge.", "work_of_separation_J_per_m2": "The energy to part the interface into two relaxed slabs, with the film still strained.", "shortest_distance_across_A": "The shortest distance between an atom of the substrate and one of the film.", "interface_dipole_eV": "How far joining raises the film's levels against the substrate's, from where a common vacuum level puts them."}, "search": ["the learned potential PET-MAD, with D3's dispersion, relaxed 32 placings, and has a work of separation of 3.39 J/m² for this one", "ZnSe₂ ends, before relaxing and in one cell of its face, in Se₂, Zn₂ at 0.7 Å, Se₂ at 1.4 Å", "Cr ends, before relaxing and in one cell of its face, in Cr, Cr at 1.5 Å, Cr at 3.0 Å", "the potential has no spin, and was given V in place of Cr", "in the search, magnetic Cr kept its bulk's structure throughout"], "other_endings": [], "bonding": "shortest distance across 2.37 Å (Cr–Se, the film's atom first); contacts within 1.17 times their covalent radii and 0.7 Å of both atoms' shortest: Cr–Se 33.0 per nm² at 2.37–2.81 Å", "magnetism": ["bulk Cr is antiferromagnetic, with 2.7 µB on Cr, which came lowest from 3 collinear starts in VASP's r²SCAN before it was relaxed, by 293 meV for each magnetic atom; longer and non-collinear orders weren't tried, and the real crystal's may differ", "in our DFT code's spheres, which differ from VASP's, its magnetic atoms nearest the interface have 2.3 to 2.6 µB on Cr, against 3.2 µB on Cr at the bare face; inside the slab they have 2.2 µB on Cr", "Cr's cells are counted as magnetic ones, and its slab's moments needn't cancel", "with spins started as in the bulk, the joined cell has −4.4 µB, and its parts −0.1"], "moments_of_the_structures_atoms_bohr_magnetons": [0.0, 0.0, -0.0, 0.0, 0.0, 0.0, 0.0, 0.0, -0.0, 0.0, 0.0, 0.0, 0.0, -0.0, -0.0, 0.0, 0.0, 0.0, 0.0, 0.0, 0.0, 0.0, 0.0, 0.0, 0.0, -0.0, -0.0, 0.0, 0.0, -0.0, 0.0, -0.0, -0.0, 0.0, 0.0, -0.0, 0.0, -0.01, -0.0, 0.01, -0.0, -0.01, -0.07, -0.08, -0.0, 0.01, -0.08, -0.15, -3.19, 2.52, -2.32, 2.22, -2.12, 2.11, -2.22, 2.48, -3.2, 2.52, -2.34, 2.22, -2.15, 2.13, -2.32, 2.32, -3.2, 2.52, -2.32, 2.22, -2.13, 2.12, -2.28, 2.48, -3.2, 2.52, -2.32, 2.21, -2.13, 2.1, -2.35, 2.52, -3.2, 2.52, -2.31, 2.22, -2.07, 2.11, -2.19, 2.62], "structure": {"cell_A": [[6.28, 0.0, 0.0], [0.0, 6.28, 0.0], [0.0, 0.0, 50.4]], "symbols": "Se Se Zn Zn Se Se Se Se Zn Zn Se Se Se Se Zn Zn Se Se Se Se Zn Zn Se Se Se Se Zn Zn Se Se Se Se Zn Zn Se Se Se Se Zn Zn Se Se Se Se Zn Zn Se Se Cr Cr Cr Cr Cr Cr Cr Cr Cr Cr Cr Cr Cr Cr Cr Cr Cr Cr Cr Cr Cr Cr Cr Cr Cr Cr Cr Cr Cr Cr Cr Cr Cr Cr Cr Cr Cr Cr Cr Cr", "substrate_atoms": 48, "positions_from_the_learned_potential_A": [[3.84, 3.96, 6.98], [5.58, 0.82, 6.98], [6.07, 3.19, 7.95], [3.36, 0.04, 7.94], [2.44, 2.52, 8.27], [0.7, 5.67, 8.27], [3.85, 5.58, 10.26], [5.58, 2.44, 10.26], [0.07, 6.25, 10.78], [3.08, 3.11, 10.78], [2.45, 0.69, 11.56], [0.69, 3.83, 11.56], [3.82, 3.82, 13.32], [5.6, 0.68, 13.32], [0.0, 3.14, 14.0], [3.14, 0.0, 14.0], [2.46, 2.46, 14.68], [0.68, 5.6, 14.68], [3.82, 5.6, 16.46], [5.6, 2.46, 16.46], [0.0, 0.0, 17.14], [3.14, 3.14, 17.14], [2.46, 0.68, 17.82], [0.68, 3.82, 17.82], [3.82, 3.82, 19.6], [5.6, 0.68, 19.6], [0.0, 3.14, 20.28], [3.14, 0.0, 20.28], [2.46, 2.46, 20.96], [0.68, 5.6, 20.96], [3.82, 5.6, 22.74], [5.6, 2.46, 22.74], [0.0, 0.0, 23.42], [3.14, 3.14, 23.42], [2.46, 0.68, 24.1], [0.68, 3.82, 24.1], [3.79, 3.81, 26.0], [5.62, 0.67, 26.02], [6.26, 3.15, 26.37], [3.16, 0.01, 26.38], [2.43, 2.33, 27.33], [0.7, 5.47, 27.35], [3.81, 5.07, 30.33], [5.43, 1.79, 30.37], [5.88, 5.93, 29.45], [3.61, 2.92, 29.35], [2.18, 1.82, 31.11], [0.84, 4.56, 31.09], [5.92, 0.69, 43.42], [0.27, 2.58, 41.87], [5.92, 0.69, 40.31], [0.27, 2.58, 38.76], [5.92, 0.69, 37.21], [0.27, 2.58, 35.65], [5.92, 0.69, 34.1], [0.27, 2.58, 32.55], [0.9, 4.46, 43.42], [1.53, 0.07, 41.87], [0.9, 4.46, 40.31], [1.53, 0.07, 38.76], [0.9, 4.46, 37.21], [1.53, 0.07, 35.65], [0.9, 4.46, 34.1], [1.53, 0.07, 32.55], [3.41, 5.72, 43.42], [4.04, 1.32, 41.87], [3.41, 5.72, 40.31], [4.04, 1.32, 38.76], [3.41, 5.72, 37.21], [4.04, 1.32, 35.65], [3.41, 5.72, 34.1], [4.04, 1.32, 32.55], [4.67, 3.21, 43.42], [5.3, 5.09, 41.87], [4.67, 3.21, 40.31], [5.3, 5.09, 38.76], [4.67, 3.21, 37.21], [5.3, 5.09, 35.65], [4.67, 3.21, 34.1], [5.3, 5.09, 32.55], [2.16, 1.95, 43.42], [2.78, 3.83, 41.87], [2.16, 1.95, 40.31], [2.78, 3.83, 38.76], [2.16, 1.95, 37.21], [2.78, 3.83, 35.65], [2.16, 1.95, 34.1], [2.78, 3.83, 32.55]], "relaxed_positions_A": [[3.84, 3.96, 6.98], [5.58, 0.82, 6.98], [6.07, 3.19, 7.95], [3.36, 0.04, 7.94], [2.44, 2.52, 8.27], [0.7, 5.67, 8.27], [3.85, 5.58, 10.26], [5.58, 2.44, 10.26], [0.07, 6.25, 10.78], [3.08, 3.11, 10.78], [2.45, 0.69, 11.56], [0.69, 3.83, 11.56], [3.82, 3.82, 13.32], [5.6, 0.68, 13.32], [0.0, 3.14, 14.0], [3.14, 0.0, 14.0], [2.46, 2.46, 14.68], [0.68, 5.6, 14.68], [3.82, 5.6, 16.46], [5.6, 2.46, 16.46], [0.0, 0.0, 17.14], [3.14, 3.14, 17.14], [2.46, 0.68, 17.82], [0.68, 3.82, 17.82], [3.82, 3.82, 19.6], [5.6, 0.68, 19.6], [0.0, 3.14, 20.28], [3.14, 0.0, 20.28], [2.46, 2.46, 20.96], [0.68, 5.6, 20.96], [3.82, 5.6, 22.74], [5.6, 2.46, 22.74], [0.0, 0.0, 23.42], [3.14, 3.14, 23.42], [2.46, 0.68, 24.1], [0.68, 3.82, 24.1], [3.5, 3.81, 26.11], [5.71, 0.67, 25.93], [5.81, 3.24, 26.2], [3.37, -0.04, 26.4], [2.42, 1.19, 28.21], [0.49, 5.24, 27.29], [3.84, 4.77, 30.34], [5.41, 1.68, 30.33], [5.86, 5.86, 29.38], [3.81, 2.98, 28.69], [2.25, 1.55, 31.24], [0.85, 4.47, 31.01], [5.96, 0.47, 43.21], [0.3, 2.35, 41.65], [5.96, 0.47, 40.1], [0.3, 2.35, 38.55], [5.96, 0.47, 37.07], [0.31, 2.35, 35.56], [5.97, 0.46, 34.09], [0.28, 2.37, 32.43], [0.93, 4.24, 43.21], [1.56, -0.16, 41.65], [0.93, 4.24, 40.1], [1.56, -0.16, 38.55], [0.93, 4.24, 37.07], [1.56, -0.15, 35.59], [0.93, 4.21, 34.11], [1.53, -0.2, 32.68], [3.44, 5.49, 43.21], [4.07, 1.1, 41.65], [3.44, 5.49, 40.1], [4.07, 1.1, 38.55], [3.45, 5.49, 37.07], [4.07, 1.1, 35.56], [3.44, 5.51, 34.1], [4.21, 1.11, 32.51], [4.7, 2.98, 43.21], [5.33, 4.86, 41.65], [4.7, 2.98, 40.1], [5.33, 4.86, 38.55], [4.7, 2.98, 37.06], [5.33, 4.86, 35.57], [4.7, 2.99, 34.05], [5.26, 4.85, 32.52], [2.19, 1.72, 43.21], [2.82, 3.61, 41.65], [2.19, 1.72, 40.1], [2.82, 3.61, 38.55], [2.19, 1.73, 37.06], [2.82, 3.61, 35.56], [2.2, 1.74, 34.04], [2.81, 3.69, 32.42]], "largest_force_eV_per_A": 0.061}, "notes_on_the_results": {"warnings": ["The joined cell has rearranged, moving an atom of Se in ZnSe₂ by 1.6 Å, and another search could end elsewhere.", "The crystals have begun to react or mix, and the values include that. These atoms have lost at least half of their shortest bonds to their own crystal, and are bonded to the other: 2 Se of ZnSe₂ (from Se to Cr) and 2 Se of ZnSe₂ (from Zn to Cr)."]}, "run_times": ["structure search with the learned potential PET-MAD and D3 (88 atoms): 154 s on 16 vCPUs (AMD EPYC).", "r²SCAN+rVV10 potentials and edges of a bulk crystal in our DFT code (12 atoms): 4 s on 16 vCPUs (AMD EPYC).", "HSE06 band edges of a bulk crystal in our DFT code (12 atoms): 35 s on 16 vCPUs (Intel Xeon).", "r²SCAN+rVV10 relaxation of a slab in our DFT code, 4 runs (40 to 88 atoms): 91 to 3,639 s each on 16 vCPUs (AMD EPYC, Intel Xeon).", "r²SCAN+rVV10 single point of a slab in our DFT code (88 atoms): 529 s on 60 vCPUs (Intel Xeon).", "r²SCAN+rVV10 single point of a slab in our DFT code, 2 runs (40 to 48 atoms): 68 to 108 s each on 16 vCPUs (AMD EPYC, Intel Xeon)."]}